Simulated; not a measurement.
{"formula": "Ca2Pt4CuSi3", "space_group": "P-4m2", "property": "orbital make-up of the electronic states", "method": {"name": "r²SCAN, with Löwdin's projections of the states", "program": "our DFT code", "known_error": "In our tests on 61 crystals, our DFT code and VASP agreed within 0.05 eV on a centre and 1 point on a share nine times in ten, but another choice of orbitals often changes a share by 10 to 60% of itself, and typically moves a centre by 0.1 eV, or by 0.3 for an early metal's d and 0.7 for a metal's p."}, "notes": ["Our DFT code projects the states on free atoms' orbitals, made orthogonal by Löwdin's method, and our own script averages over energy, so counts and shares are approximate.", "A shell's centre is the mean energy of the middle 80% of its filled states, over all its element's atoms, and its marks are the means around their 10% and 90% points. Its count includes its share of the bonds, so a formally empty shell has one too.", "Energies are from the Fermi level, and states are counted down to −12 eV, or −17 for Si 3p. A shell may have gaps between its marks, so its centre is a mean and needn't be a level. Weight in a distant band can pull a mark far out, and the centre too.", "Densities of states are of both spins, and are converged to about 5%, except beside narrow peaks and in dips. Those at the Fermi level are averaged over about 0.1 eV, so beside a steep edge they take in its tail.", "The rest of the states lies in shells that aren't named, such as most elements' outer s, or in no orbital, as between the atoms. Most metals' empty p shells aren't projected on, so their neighbours' counts and shares take in part of that weight.", "The empty d shell of Ca is projected on for the shares, and not for the counts.", "The d shell of Ca is wide enough to take in part of the neighbours' states, so its weight at the Fermi level can be too high.", "These states are calculated without spin–orbit coupling, which would split Pt 5d."], "structure": {"cell": {"a": 4.177, "c": 9.962}, "sites": [["Ca", "2g", 0, 0.5, 0.258], ["Pt", "1a", 0, 0, 0], ["Pt", "1b", 0.5, 0.5, 0], ["Pt", "2g", 0, 0.5, 0.6344], ["Cu", "1c", 0.5, 0.5, 0.5], ["Si", "1d", 0, 0, 0.5], ["Si", "2g", 0, 0.5, 0.8697]], "relaxed_in": "r²SCAN", "starting_structure": "a calculated one from the Alexandria database"}, "values": {"filled_shells": {"Pt 5d": {"electrons_per_atom": 9.1, "centre_eV": -4.17, "lower_mark_eV": -6.1, "upper_mark_eV": -2.0}, "Cu 3d": {"electrons_per_atom": 9.8, "centre_eV": -2.8, "lower_mark_eV": -4.5, "upper_mark_eV": -1.6}, "Si 3p": {"electrons_per_atom": 3.1, "centre_eV": -4.1, "lower_mark_eV": -6.6, "upper_mark_eV": -0.5}}, "states_at_the_fermi_level_per_eV_per_atom": 0.52, "mean_states_per_eV_per_atom_in_ranges_from_the_fermi_level": {"−1.5 to 0 eV": 0.43, "−0.3 to 0 eV": 0.56, "0 to 0.3 eV": 0.48, "0 to 1.5 eV": 0.39}, "shares_at_the_fermi_level_percent": {"Si 3p": 34, "Pt 5d": 30, "Ca 3d": 15, "Cu 3d": 3, "the rest": 18}, "states_at_the_fermi_level_per_eV_per_atom_of_its_element": {"Ca 3d": 0.39, "Pt 5d": 0.39, "Cu 3d": 0.17, "Si 3p": 0.58}}, "ground_state": {"method": "r²SCAN", "program": "our DFT code", "energy_above_hull_meV_per_atom": 12, "magnetic_order": "none"}, "notes_on_the_results": {"notes": ["Within 1.5 eV of the Fermi level the density of states, per eV and atom and averaged over about 0.1 eV, is highest (0.58) at the lower end of that range. Within 1.5 eV of the Fermi level it is lowest (0.32) at −1.00 eV."]}, "run_times": {"this_property": ["Our DFT code, r²SCAN single point with density of states, 2 runs (10 atoms, 324 k-points, 1,792-point k-mesh for the density of states): 26 to 27 s each on 16 vCPUs (AMD EPYC).", "Of these, the runs added for the analysis of the shells (methods run: r²SCAN) used 7.2 vCPU-minutes.", "Of these, the runs added for the analysis of the Fermi level (methods run: r²SCAN) used 6.9 vCPU-minutes.", "A calculation may also rest on runs that weren't added for it."]}}